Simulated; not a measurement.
{"formula": "Ta7Ru6B8", "space_group": "P6/m", "property": "electric field gradients and quadrupole couplings", "method": {"name": "r²SCAN", "program": "dft", "known_error": "In our tests on 74 crystals, 83 quadrupole couplings of various elements lay typically 10% from the measured ones, and within 25% four times in five, though small ones can be far off."}, "notes": ["The gradients are for atoms at rest. Vzz is the tensor's principal value of largest size. A coupling is the size of eQVzz/h, for the isotope's tabulated quadrupole moment Q (Stone, IAEA, INDC(NDS)-0833, 2021). A site's number counts its element's sites in the structure's order.", "Spin–orbit coupling is left out, which can move the gradients at and beside Ta. In our tests it moved some heavy elements' by next to nothing, and Bi's in Bi₂Se₃ by over half."], "caution": "Some of these results are doubtful; see the notes after them.", "structure": {"cell": {"a": 9.525, "c": 3.103}, "sites": [["Ta", "1a", 0, 0, 0], ["Ta", "6j", 0.0866, 0.3626, 0], ["Ru", "6k", 0.1535, 0.6397, 0.5], ["B", "2c", "1/3", "2/3", 0], ["B", "6k", 0.0653, 0.8464, 0.5]], "relaxed_in": "r²SCAN", "starting_structure": "a calculated one from the Materials Project"}, "values": {"sites": {"Ta1": {"Vzz_1e21_V_per_m2": -10.2, "asymmetry": 0.0, "isotope": "181Ta", "quadrupole_coupling_size_MHz": 782, "highest_NQR_line_MHz": 168}, "Ta2": {"Vzz_1e21_V_per_m2": 10.0, "asymmetry": 0.41, "isotope": "181Ta", "quadrupole_coupling_size_MHz": 768, "highest_NQR_line_MHz": 162}, "Ru": {"Vzz_1e21_V_per_m2": 8.05, "asymmetry": 0.92, "isotope": "101Ru", "quadrupole_coupling_size_MHz": 89.5, "highest_NQR_line_MHz": 24.0}, "B1": {"Vzz_1e21_V_per_m2": -0.23, "asymmetry": 0.0, "Vzz_axis": "along c", "isotope": "11B", "quadrupole_coupling_size_MHz": 0.226, "highest_NQR_line_MHz": 0.113}, "B2": {"Vzz_1e21_V_per_m2": -0.33, "asymmetry": 0.96, "Vzz_axis": "along c", "isotope": "11B", "quadrupole_coupling_size_MHz": 0.326, "highest_NQR_line_MHz": 0.186}}}, "ground_state": {"method": "r²SCAN", "program": "dft", "energy_above_hull_meV_per_atom": 0, "magnetic_order": "none"}, "notes_on_the_results": {"notes": ["By Löwdin's projections, B1's p orbital along the axis of Vzz holds 0.87 electrons, and the two across it 0.89 each on average; B2's p orbital along the axis of Vzz holds 0.93 electrons, and the two across it 0.87 each on average. These counts move charge from anions to cations, so they compare only between sites with like neighbours, and to about 0.03 electron. In our tests an imbalance of under 0.2 electron followed the gradient poorly.", "At Ta1, Ta2 and Ru, a coarser mesh of k-points may change the gradient by up to a quarter, or by 0.04 × 10²¹ V/m² where it is small.", "Where the asymmetry is near 1, Vzz's sign and axis say little."]}, "run_times": {"this_property": ["r²SCAN single point with electric field gradients, 2 runs (21 atoms): 9 s (432 k-points) and 15 s (980 k-points) on 16 vCPUs (AMD EPYC).", "r²SCAN single point (21 atoms, 432 k-points): 12 s on 16 vCPUs (AMD EPYC).", "Together these used 9.6 vCPU-minutes."]}}